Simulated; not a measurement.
{"formula": "LaMgPt4Ga2", "space_group": "R-3m", "property": "optical response and colour of a metal", "method": {"name": "r²SCAN", "program": "dft", "known_error": "In our tests on 21 metals, its reflectance near 633 nm missed the measured one by 4 percentage points in the median, but by 19 to 28 in copper, TiN and AuAl₂, and in an earlier test by 38 in VN."}, "notes": ["The spectrum is that of independent particles, without local fields or spin–orbit coupling. The free electrons' damping isn't calculated, but taken as 0.1 eV. The transitions between bands are smeared by 0.1 eV, and their lifetimes, which would smooth peaks and dips, are left out.", "A reflectance is a flat surface's at normal incidence, and the colour is that of its mirror reflection in daylight. They and ε are means over polarisations. The film is free-standing and has that mean ε, and the sunlight is AM1.5G. The sphere is far smaller than the wavelength, and a value for a range is a mean over photon energy.", "r²SCAN misplaces the f levels of La, so the transitions from or to them are unreliable.", "The lowest plasmon is taken as the first energy at which ε₁ rises through zero with an ε₂ under 2, or under 5 if that zero is sharp. The strongest peak of energy loss can lie far higher. Over 8 eV ε₁ often grazes zero, so the plasmon can be many eV wide, and another zero could have counted. Its energy hasn't been tested against measurement."], "structure": {"cell": {"a": 4.311, "c": 26.73}, "sites": [["La", "3a", 0, 0, 0], ["Mg", "3b", 0, 0, 0.5], ["Pt", "6c", 0, 0, 0.1334], ["Pt", "6c", 0, 0, 0.4041], ["Ga", "6c", 0, 0, 0.2382]], "relaxed_in": "r²SCAN", "starting_structure": "a calculated one from the Alexandria database"}, "values": {"unscreened_plasma_energy_of_free_electrons_eV": 4.93, "least_unscreened_plasma_energy_over_polarisations_eV": 3.54, "polarisation_of_plasmon_and_onset": "across c", "lowest_plasmon_eV": 12.46, "interband_onset_eV": null, "reflectance_percent": {"450 nm": 51, "550 nm": 64, "633 nm": 69, "650 nm": 69}, "permittivity_at_633_nm": {"ε1": -12, "ε2": 18}, "interband_ε2": {"0.5 eV": 54, "0.75 eV": 65, "1 eV": 57, "1.25 eV": 32, "1.5 eV": 28, "2 eV": 17, "3 eV": 8.4, "5 eV": 6.6}, "plasmonic_quality_−ε1/ε2_at_633_nm": 0.68, "colour_CIELAB": {"L*": 84, "a*": 0, "b*": 11, "C*": 11}, "sunlight_absorbed_by_an_opaque_piece_percent": 34, "daylight_through_a_10_nm_film_percent": 29, "width_of_hyperbolic_range_eV": 0.0, "absorption_of_a_small_sphere_in_water_um2_per_um3": {"400 to 700 nm": 23, "700 to 1350 nm": 3.7}, "mean_interband_ε2_from_800_to_2500_nm": 48}, "ground_state": {"method": "r²SCAN", "program": "dft", "energy_above_hull_meV_per_atom": 66, "magnetic_order": "none"}, "notes_on_the_results": {"notes": ["The free electrons' plasma energy is 4.93 eV (5.5 across c and 3.5 along c). The plasmon is given for light polarised across c, where the crystal conducts best. That polarisation's ε₁ first rises through zero at 3.80 eV, but with an ε₂ of 8.0 that is too damped to count as a plasmon. The lowest zero that is sharp, or has little loss, is the plasmon at 12.46 eV.", "Up to 8 eV, the mean ε₂ of the transitions between bands has a local peak of 69 at 0.8 eV. For light polarised across c, the ε₂ of the transitions between bands is already over 1 at 0.3 eV, the lowest energy that is looked at, so no onset is given. A clear window, in which it stays under 1 just above the plasmon, is looked for only where the plasmon lies under 5 eV.", "At 633 nm, depending on the polarisation, it reflects 71% across c and 65% along c, a contrast of 6 points.", "The absorption of a small sphere of it in water has no strong, clear peak between 0.5 and 5 eV, but rises to 70 μm² per μm³ by 5 eV. The sphere's plasmon needs ε₁ near −3.5 and a small ε₂.", "From 4.18 eV to 5.67 eV, ε₁ is negative for one polarisation and positive for another, and that is the widest of several such stretches. But to count as hyperbolic it has to be larger in size than ε₂ in both, and no such range is 0.05 eV wide. Within that stretch it comes nearest at 4.36 eV, where ε is −0.97 + 8.5i across c and 1.7 + 6.8i along c."]}, "run_times": {"this_property": ["r²SCAN single point with independent-particle optics (8 atoms, 400 k-points, 136 bands, k·p interpolation between the k-points): 75 s on 4 vCPUs (AMD EPYC)."]}}